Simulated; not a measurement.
{"formula": "RbCu(BF4)2", "space_group": "R-3", "property": "refractive index and optical absorption", "method": {"name": "r²SCAN by independent particles, moved to HSE06's gap, without excitons, local fields, phonons or spin–orbit coupling", "program": "dft", "known_error": "In our tests on 54 crystals with direct gaps over 1.2 eV, it missed the refractive index measured below the gap by 3% on average, while Abbe numbers were about a quarter too high, and absorption near the edge was often only half the measured."}, "notes": ["The onsets rest on HSE06's gap, which is too narrow in such halides, and leave out excitons, which lower a real edge and so take back part of that error. In our tests on five, that gap lay from 1.5 eV under the measured edge of absorption to 0.3 above it.", "The remaining notes are on the crystal's structure and ground state.", "r²SCAN puts Cu's and Ag's filled d levels too high, so such a compound's gap is typically 1 to 2 eV too narrow, and can close."], "caution": "Some of these results are doubtful; see the notes after them.", "structure": {"cell": {"a": 4.956, "c": 22.611}, "sites": [["Rb", "3a", 0, 0, 0], ["Cu", "3b", 0, 0, 0.5], ["B", "6c", 0, 0, 0.2443], ["F", "6c", 0, 0, 0.3066], ["F", "18f", -0.0006, 0.2679, 0.2247]], "relaxed_in": "r²SCAN", "starting_structure": "a calculated one from the Alexandria database"}, "values": {"refractive_index_at_long_wavelengths": 1.38, "electronic_permittivity": 1.92, "refractive_index_at_589_nm": 1.39, "birefringence_at_long_wavelengths": 0.002, "birefringence_at_589_nm": 0.002, "abbe_number": 110, "onset_of_direct_absorption_at_1_per_μm_eV": 7.34, "onset_above_band_gap_eV": 3.0, "onset_of_direct_absorption_at_10_per_μm_eV": 10.82, "direct_absorption_at_589_nm_per_μm": 0, "efficiency_of_an_ideal_solar_cell_0.5_μm_thick_by_direct_absorption_percent": 0.0}, "ground_state": {"method": "r²SCAN", "program": "dft", "energy_above_hull_meV_per_atom": 53, "magnetic_order": "none"}, "notes_on_the_results": {"notes": ["Every transition is moved up by 2.18 eV, which makes the least direct gap 4.35 eV, as in HSE06. That is also its band gap, to within 0.02 eV.", "The transition across r²SCAN's least direct gap, at Γ, is forbidden or nearly so: its Kane energy 2|p|²/m is under 0.01 eV. No transition at that point up to 3.0 eV higher has a mean Kane energy of 1 eV.", "Direct absorption that is under 1 per μm, but can still matter in a thick piece, begins at the least direct gap of 4.35 eV.", "Some polarisation reaches 1 per μm at 7.18 eV, and at 7.43 eV all of them do, a spread of 0.26 eV. By axis, it is first reached at 7.18 eV across c and 7.43 eV along c.", "Up to 11 eV, the mean ε₂, smoothed by 0.1 eV, has a peak of 0.24 at 8.3 eV.", "The shift exceeds the gap that it corrects, so the strength of the absorption near the edge is uncertain."]}, "run_times": {"this_property": ["HSE06 single point with band energies (12 atoms, 64 k-points, bands at 2 k-points): 18 s on 16 vCPUs (Intel Xeon).", "r²SCAN single point with independent-particle optics (12 atoms, 108 k-points, 81 bands, k·p interpolation between the k-points): 29 s on 4 vCPUs (Intel Xeon).", "r²SCAN single point with independent-particle optics (12 atoms, 108 k-points, 1 k-point for the optics, 18 empty bands): 16 s on 4 vCPUs (Intel Xeon).", "Together these used 7.8 vCPU-minutes."]}}